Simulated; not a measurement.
{"formula": "NaLiAl4Si2O10(OH)2", "space_group": "C2", "property": "relaxed structure and formation energy", "method": {"name": "r²SCAN", "program": "dft", "known_error": "On oxides and halides in our tests, it missed measured formation enthalpies by 0.07 eV per atom and volumes by 1% on average. Its competing phases and elements may have used any of our builds. Put on one zero, their energies agreed within 0.13 meV per atom in nine of ten, but about one magnetic run in fifty ended in another state."}, "notes": ["A learned potential took the relaxation's first steps, and DFT finished it. No distortion of lower symmetry was looked for, except any that an order of spins or orbitals brings, so the crystal may be unstable against one.", "The hull is built from a list of measured and predicted phases of these elements, in the same method. Most of those were relaxed by a learned potential and then loosely by DFT, which in a few left the potential's cell as it was.", "A label such as Na1 counts that element's sites, in the structure's order.", "Our list of phases has no other structure of this formula, so none was compared.", "The gap in r²SCAN is typically 20 to 30% too narrow, by our tests."], "values": {"formation_energy_eV_per_atom": -2.834, "energy_above_hull_meV_per_atom": 0, "cohesive_energy_eV_per_atom": 5.79, "band_gap_eV": 6.15, "gap_is_direct": true, "least_direct_gap_eV": 6.15, "density_g_per_cm3": 2.96, "volume_Å3_per_atom": 9.89, "magnetic_order": "none", "dimensions_of_bonding": 3, "is_polar": true, "nearest_neighbours_Å": {"H–O": 0.96, "Si–O": 1.62, "Al–O": 1.74, "Li–O": 2.07, "Na–O": 2.44}, "neighbours": {"Na1 and Na2": "6 O at 2.44 to 2.53 Å [NaO₆ octahedron, angles 85 to 100°]", "Li": "6 O (2 at 2.07, 2 at 2.09 and 2 at 2.21 Å) [LiO₆ octahedron, angles 80 to 103°]", "Al1 and Al2": "4 O at 1.74 to 1.76 Å [AlO₄ tetrahedron]", "Al3 and Al4": "6 O at 1.87 to 1.96 Å [AlO₆ octahedron, angles 76 to 97°]", "H1 and H2": "1 O at 0.96 Å, facing 1 O at 2.35 to 2.36 Å (O–H···O 130°)", "Si1 and Si2": "4 O at 1.62 to 1.67 Å [SiO₄ tetrahedron]", "O1 and O6": "3 Al at 1.76 to 1.88 Å and 1 Li at 2.09 Å", "O2 and O5": "1 Si at 1.67 Å, 2 Al at 1.94 to 1.96 Å and 1 Li at 2.21 Å", "O3 and O4": "1 H at 0.96 Å, 2 Al at 1.91 to 1.92 Å and 1 Li at 2.07 Å", "O7, O8, O9, O10, O11 and O12": "1 Si at 1.62 Å, 1 Al at 1.74 to 1.75 Å (Si–O–Al 121 to 126°) and 1 Na at 2.44 to 2.53 Å"}, "shortest_distances_of_other_pairs_Å": {"Li–Al": 2.85, "Al–Al": 2.92, "Al–Si": 2.93, "Li–Si": 3.29, "Na–Si": 3.56, "Na–Al": 3.59}, "lowest_mixture_of_other_formulas": [{"formula": "AlO(OH)", "space_group": "Pnma", "share_of_atoms": 0.364, "formation_energy_eV_per_atom": -2.498, "structure_is_from": "the Materials Project"}, {"formula": "LiAlSiO4", "space_group": "R3", "share_of_atoms": 0.318, "formation_energy_eV_per_atom": -3.042, "structure_is_from": "the Materials Project"}, {"formula": "NaAlSiO4", "space_group": "Pca2_1", "share_of_atoms": 0.318, "formation_energy_eV_per_atom": -2.976, "structure_is_from": "the Materials Project"}], "energy_above_that_mixture_meV_per_atom": -11}, "measured": ["Measured on NaLiAl2(Al2Si2O10)(OH)2 (ephesite): density 2.9 g/cm³ (printed as specific gravity).", "Measured on NaLiAl4Si2O10(OH)2 (ephesite): density 2.984 g/cm³."], "structure": {"cell": {"a": 5.113, "b": 8.857, "c": 19.287, "beta": 95.16}, "sites": [["Na", "2a", 0, 0.0006, 0], ["Na", "2b", 0, 0.1739, 0.5], ["Li", "4c", 0.2408, 0.3411, 0.75], ["Al", "4c", 0.037, 0.5083, 0.6076], ["Al", "4c", 0.0401, 0.3354, 0.1075], ["Al", "4c", 0.2426, 0.5022, 0.25], ["Al", "4c", 0.246, 0.6727, 0.75], ["H", "4c", 0.0422, 0.0045, 0.1515], ["H", "4c", 0.0537, 0.1681, 0.6515], ["Si", "4c", 0.0322, 0.6665, 0.1064], ["Si", "4c", 0.0437, 0.8389, 0.6064], ["O", "4c", 0.0492, 0.5241, 0.699], ["O", "4c", 0.0474, 0.6552, 0.1931], ["O", "4c", 0.0511, 0.0173, 0.2013], ["O", "4c", 0.0559, 0.1573, 0.7013], ["O", "4c", 0.0969, 0.8381, 0.6931], ["O", "4c", 0.1034, 0.3367, 0.199], ["O", "4c", 0.1457, 0.5098, 0.078], ["O", "4c", 0.1491, 0.6804, 0.5777], ["O", "4c", 0.2053, 0.8091, 0.0846], ["O", "4c", 0.2081, 0.9782, 0.5775], ["O", "4c", 0.2276, 0.1888, 0.0772], ["O", "4c", 0.2321, 0.3579, 0.5847]], "relaxed_in": "r²SCAN", "before_relaxation": {"source": "a calculated one from the Open Quantum Materials Database", "space_group": "C2", "cell": {"a": 5.102, "b": 8.835, "c": 19.051, "beta": 95.16}, "sites": [["Na", "2a", 0, 0, 0], ["Na", "2b", 0, 0.1752, 0.5], ["Li", "4c", 0.2423, 0.3407, 0.7495], ["Al", "4c", 0.0364, 0.5079, 0.6055], ["Al", "4c", 0.0393, 0.3363, 0.1054], ["Al", "4c", 0.244, 0.5028, 0.2498], ["Al", "4c", 0.2458, 0.6728, 0.7501], ["H", "4c", 0.0462, 0.0018, 0.1493], ["H", "4c", 0.0521, 0.1668, 0.6492], ["Si", "4c", 0.0319, 0.6678, 0.1042], ["Si", "4c", 0.0427, 0.8387, 0.6043], ["O", "4c", 0.0488, 0.5234, 0.6982], ["O", "4c", 0.049, 0.6569, 0.1925], ["O", "4c", 0.0524, 0.0172, 0.2001], ["O", "4c", 0.0551, 0.1577, 0.7002], ["O", "4c", 0.0937, 0.8381, 0.6926], ["O", "4c", 0.1021, 0.3373, 0.1981], ["O", "4c", 0.1502, 0.5107, 0.0753], ["O", "4c", 0.1542, 0.68, 0.5752], ["O", "4c", 0.2017, 0.8136, 0.0818], ["O", "4c", 0.2049, 0.9807, 0.5749], ["O", "4c", 0.2243, 0.1875, 0.0744], ["O", "4c", 0.2283, 0.3548, 0.5818]]}}, "notes_on_the_results": {"notes": ["Through its 6 O, each Na shares corners with 6 Al and 6 Si. Through its 6 O, Li shares edges with 6 Al, and corners with 2 Al and 2 Si. Through their 4 O, Al1 and Al2 each share corners with 3 Na, 1 Li, 2 Al (Al–O–Al 123 to 124°) and 3 Si. Through their 6 O, Al3 and Al4 each share edges with 3 Li and 3 Al, and corners with 2 Al (Al–O–Al 123 to 124°) and 2 Si. Through its 4 O, each Si shares corners with 3 Na, 1 Li and 5 Al.", "The formation energy is relative to bcc Na, bcc Li, fcc Al, H₂ molecules, diamond Si and O₂ molecules.", "No moments survive from a start with parallel spins.", "The band gap is direct, at Γ. The valence bands are as high at the zone-boundary point k = (0.5, 0.5, −0.5), to within 0.01 eV. Here k is in the reciprocal axes of the conventional cell."]}, "run_times": {"relaxation_and_ground_state": ["The learned potential PET-MAD, first guess at the structure, which DFT may not use (44 atoms): 20 s on 4 vCPUs (Intel Xeon).", "r²SCAN single point, 2 runs (44 atoms): 13 s (24 k-points, spin-polarised) and 33 s (105 k-points) on 16 vCPUs (Intel Xeon).", "r²SCAN relaxation (44 atoms, 24 k-points, 6 steps): 13 s on 16 vCPUs (Intel Xeon).", "r²SCAN single point with band energies, 2 runs (44 atoms, 24 k-points): 26 s (bands at 62 k-points) and 43 s (bands at 38 k-points) on 16 vCPUs (Intel Xeon).", "Together these used 35 vCPU-minutes."]}}